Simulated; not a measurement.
{"formula": "CuS", "space_group": "P6_3/mmc", "property": "vacancy", "of": {"defect": "S vacancy", "site": ["S", "4e", 0, 0, 0.0643], "charge": 0}, "method": {"name": "r²SCAN supercell, relaxed in a fixed cell", "program": "dft", "known_error": "In 25 pure metals the vacancy's energy was 0.3 eV from the measured one on average and up to 1.1 eV off; no alloy or metallic compound was checked, and of magnetic compounds only two oxides, whose O vacancies were 0.3 and 0.9 eV too high."}, "notes": ["It is in a supercell of 84 atoms that repeats every 10.0 Å.", "In the compound the chemical potential of S is at most its element's, and wherever it is lower, the vacancy costs less by as much.", "An element's sites are numbered in the order in which the structure lists them.", "The remaining notes are on the crystal's structure and ground state.", "A real form can lie above another if it is made at high pressure or temperature. DFT can also misrank two forms, as r²SCAN puts rutile above anatase, and hcp Co above bcc."], "caution": "The crystal's structure or ground state is in some doubt; see the notes after the results.", "structure": {"cell": {"a": 3.771, "c": 16.34}, "sites": [["Cu", "2c", "1/3", "2/3", 0.25], ["Cu", "4f", "1/3", "2/3", 0.6071], ["S", "2d", "1/3", "2/3", 0.75], ["S", "4e", 0, 0, 0.0643]], "relaxed_in": "r²SCAN", "starting_structure": "a measured one from the Crystallography Open Database"}, "values": {"formation_energy_with_its_atom_put_in_its_element_eV": 1.74, "the_same_with_no_atom_moved_eV": 2.44, "element_as": "orthorhombic S₈ (space group Fddd)", "change_of_net_moment_muB": 0.0}, "ground_state": {"method": "r²SCAN", "program": "dft", "energy_above_hull_meV_per_atom": 8, "magnetic_order": "none"}, "notes_on_the_results": {"notes": ["Of the sites that DFT relaxed, the cheapest is S2.", "Relaxing moves the nearest atoms: 1 S by 0.40 Å inwards; 3 Cu by 0.50 Å outwards. The distances that shorten by 0.4 Å or more, to under 3.6 Å, are 3 Cu–Cu from 3.19 to 2.74 Å and 3 Cu–Cu from 3.77 to 3.37 Å.", "A learned potential (PET-OMat) gave DFT its first guesses. It finds the crystal itself ready to distort, which may be its own error, so it didn't look for other minima, and one may be lower. From the undistorted crystal, DFT reached the same energy. Also relaxed: S1, 0.71 eV higher (its largest move is Cu's 0.69 Å and its shortest new contact is Cu–Cu at 2.58 Å). That comparison is only on the relaxation's coarser k-points.", "The remaining notes are on the crystal's structure and ground state.", "The crystal lies 8 meV per atom above another structure of this formula, one from our own calculations in space group R-3m."]}, "run_times": {"this_property": ["The learned potential PET-OMat, relaxations of a supercell with a vacancy (83 atoms, 2 defect positions): 60 s on 16 vCPUs (AMD EPYC).", "r²SCAN relaxation in a fixed cell, 5 runs (18 k-points): from 52 s (83 atoms, 5 steps) to 2.8 min (83 atoms, 7 steps) on 16 vCPUs, summing to 9.2 min.", "r²SCAN single point, 11 runs (83 atoms): from 58 s (18 k-points) to 3.4 min (18 k-points, spin-polarised) on 16 vCPUs, summing to 25 min.", "r²SCAN single point, 2 runs (12 atoms): 14 s (126 k-points) and 59 s (1,008 k-points) on 4 vCPUs (Intel Xeon).", "Together these used 9.6 vCPU-hours.", "Its runs, timed or not, include those on the perfect crystal, but not any shared ones behind its element's energy."]}}